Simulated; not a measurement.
{"formula": "SiI4", "space_group": "Pa-3", "property": "relaxed structure and ground state", "method": {"name": "HSEsol", "program": "dft", "in_general": "The crystal is relaxed with density functional theory in a plane-wave PAW code, using HSEsol, a hybrid of PBEsol with a quarter of exact exchange at short range, with spin. DFT starts from a learned potential's guess (PET-MAD or PET-OMat) where that lies near the starting structure, and from the starting structure too where the guess goes far. A few collinear magnetic orders are tried wherever a moment survives, and the relaxation keeps the starting symmetry unless such an order lowers it. All this is at 0 K, for perfectly ordered crystals, without zero-point energy, spin–orbit coupling, a Hubbard U or long-range dispersion forces. Here r²SCAN relaxes each crystal first and searches its magnetic orders. HSEsol then relaxes it again on a coarser k-mesh, and its energy is corrected to the usual mesh by the change that r²SCAN shows between the two. In HSE06, where we tested it, that leaves an error of about 2 meV per atom in an insulator, and up to 20 in a metal. Where both functionals give a crystal no moments and a gap of over 0.15 eV, and r²SCAN shows that the coarser mesh displaces its structure, that is corrected in the same way.", "caveats": ["Spin–orbit coupling, which is left out, may narrow this gap. In our tests on 207 iodides, pooled over methods from PBE and r²SCAN to hybrids and G₀W₀, it took 0.2 eV off the gap in the median, and up to 0.5.", "HSEsol keeps HSE06's screening length, which HSE06's authors chose partly by its agreement with 13 solids' measured band gaps, and this crystal may have been among them."]}, "values": {"volume_Å3_per_atom": 44.03, "density_g_per_cm3": 4.04, "formation_energy_eV_per_atom": -0.422, "band_gap_eV": 3.89, "least_direct_gap_eV": 3.89, "magnetic_order": "none"}, "structure": {"cell": {"a": 12.077}, "sites": [["Si", "8c", 0.1324, 0.1324, 0.1324], ["I", "8c", 0.2479, 0.2479, 0.2479], ["I", "24d", 0.009, 0.2484, 0.0242]], "relaxed_in": "HSEsol", "starting_structure": "a measured one from the Crystallography Open Database", "before_relaxation": {"space_group": "Pa-3", "cell": {"a": 11.98}, "sites": [["Si", "8c", 0.1307, 0.1307, 0.1307], ["I", "8c", 0.2471, 0.2471, 0.2471], ["I", "24d", 0.0081, 0.248, 0.02]]}}, "measured": ["Measured at an unlisted temperature: a = 11.980 Å (Monatshefte für Chemie 131, 813, 2000; COD 1525681). The relaxed volume is 2.5% larger. In the measured cell, the relaxed fractional coordinates put every atom within 0.06 Å of its measured place."], "notes_on_the_results": {"notes": ["Relaxed SiI₄: space group Pa-3, 40 atoms in the primitive cell, 44.03 Å³ per atom, 4.04 g/cm³", "Neighbours: Si has 4 I (1 at 2.42 and 3 at 2.43 Å) [SiI₄ tetrahedron]. I1 has 1 Si at 2.42 Å. I2 has 1 Si at 2.43 Å.", "The strongest bonds, judged by their lengths, form separate SiI₄ groups, and the shortest contact between those is I–I at 4.19 Å.", "Formation energy: −0.422 eV per atom, from Si (space group Fd-3m) and solid I₂ (space group Cmce).", "Magnetism: no moments.", "r²SCAN had relaxed the crystal to 46.59 Å³ per atom.", "Band gap (HSEsol): 3.89 eV, direct, at Γ. Spin–orbit coupling, which is left out, may narrow this gap. In our tests on 207 iodides, pooled over methods from PBE and r²SCAN to hybrids and G₀W₀, it took 0.2 eV off the gap in the median, and up to 0.5. On this structure r²SCAN's gap is 3.31 eV, and direct."]}, "run_times": {"this_calculation": ["r²SCAN single point, 2 runs (40 atoms): 17 s (4 k-points) and 1.9 min (2×2×2 k-mesh, spin-polarised) on 4 vCPUs.", "r²SCAN single point (40 atoms, 3×3×3 k-mesh): 12 s on 16 vCPUs (AMD EPYC).", "r²SCAN relaxation (40 atoms, 2×2×2 k-mesh, 6 steps): 2.1 min on 4 vCPUs (Intel Xeon 6975P-C).", "r²SCAN relaxation (40 atoms, 3×3×3 k-mesh, 2 steps): 27 s on 16 vCPUs (Intel Xeon).", "HSEsol relaxation (40 atoms, 4 k-points, 5 steps): 23 min on 32 vCPUs (AMD EPYC).", "r²SCAN single point with band energies, 2 runs (40 atoms, 2×2×2 k-mesh): 11 s (bands at 2 k-points) and 15 s (bands at 6 k-points) on 16 vCPUs (AMD EPYC).", "HSEsol single point with band energies (40 atoms, 4 k-points, bands at 1 k-point): 2.9 min on 32 vCPUs (AMD EPYC).", "Together these used 14 vCPU-hours."]}}